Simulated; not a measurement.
{"formula": "Ag2Co2F7", "space_group": "I4_1/amd", "property": "magnetic moments under pressure", "method": {"name": "r²SCAN+U (U = 2.3 eV on Co), from cells of slightly less and more volume with the shape and atoms relaxed, at 0 K", "program": "dft", "known_error": "In our tests of r²SCAN on three strongly magnetic metals, the net moment's fall with pressure was within 12% of the measured one in two of them, but three times too small in YFe₂, and in 29 crystals whose d ln m/d ln V was 1 or more, another meta-GGA found no magnetic order in half, and typically differed by a factor of two in the rest."}, "notes": ["The remaining notes are on the crystal's structure and ground state.", "r²SCAN+U can choose the wrong magnetic order, or give one to a crystal that really has none.", "With a U, an order of the d orbitals can distort a crystal far more than it really does."], "caution": "The crystal's structure or ground state is in some doubt; see the notes after the results.", "structure": {"origin_choice": 2, "cell": {"a": 7.412, "c": 10.355}, "sites": [["Ag", "8c", 0, 0, 0], ["Co", "8d", 0, 0, 0.5], ["F", "4a", 0, 0.75, 0.125], ["F", "8e", 0, 0.25, 0.1795], ["F", "16g", 0.3009, 0.5509, 0.875]], "relaxed_in": "r²SCAN+U (U = 2.3 eV on Co)", "starting_structure": "a guess, made by putting other elements into another crystal's structure, and relaxing or resizing it with learned potentials"}, "values": {"log_moment_slope_with_log_volume": 0.01, "hydrostatic_bulk_modulus_GPa": 93.2}, "ground_state": {"method": "r²SCAN+U", "program": "dft", "energy_above_hull_meV_per_atom": 0, "magnetic_order": "antiferromagnetic"}, "notes_on_the_results": {"notes": ["With 2% less and more volume (steps of 0.02 in ln V), and the shape and atoms relaxed, in the same magnetic order, the pressure changes by +1.95 and −1.78 GPa, which is a bulk modulus of 93.2 GPa. Each 1% of volume changes a by 0.31% and c by 0.38%.", "The integral of the spin density's size, which is 0.61 μB per atom, changes by −0.03% when squeezed and by +0.02% when stretched, so d ln m/d ln V is 0.01.", "The remaining notes are on the crystal's structure and ground state.", "The crystal's relaxation began in space group Fd-3m with 22 atoms in the primitive cell, and didn't keep that symmetry.", "The ground state's Fermi level lies about 0.3 eV below a gap of about 2.2 eV, with 2 holes between them for every 22 atoms.", "The crystal comes out as a metal with its U, which suits insulators: a U favours moments, and an order of charges or orbitals that would open a gap can be missed."]}, "run_times": {"this_property": ["r²SCAN+U relaxation in a fixed cell, 5 runs (22 atoms, 7×7×7 k-mesh, spin-polarised): from 45 s (1 step) to 99 s (3 steps) on 16 vCPUs (AMD EPYC), summing to 5.8 min."]}}